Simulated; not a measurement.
{"formula": "Ga5Sn4", "space_group": "I4/mmm", "property": "electric field gradients and quadrupole couplings", "method": {"name": "r²SCAN", "program": "dft", "known_error": "In our tests on 74 crystals, 83 quadrupole couplings of various elements lay typically 10% from the measured ones, and within 25% four times in five, though small ones can be far off."}, "notes": ["The gradients are for atoms at rest. Vzz is the tensor's principal value of largest size. A coupling is the size of eQVzz/h, for the isotope's tabulated quadrupole moment Q (Stone, IAEA, INDC(NDS)-0833, 2021). A site's number counts its element's sites in the structure's order.", "Spin–orbit coupling is left out, which can move the gradients at and beside Sn. In our tests it moved some heavy elements' by next to nothing, and Bi's in Bi₂Se₃ by over half.", "The remaining notes are on the crystal's structure and ground state.", "r²SCAN puts grey tin, the reference for Sn, about 0.1 eV per atom too far below white tin, the metal (against the real difference in Mehl et al., arXiv:2010.07168). So a metal's formation energy can be about 0.1 eV too high for each Sn atom, as our fit to measured intermetallics also finds, with a wide scatter. That changes its energy above the hull only where elemental Sn is a competing phase."], "caution": "Some of these results are doubtful; see the notes after them.", "values": {"sites": {"Ga1": {"Vzz_1e21_V_per_m2": -1.75, "asymmetry": 0.0, "Vzz_axis": "along c", "isotope": "69Ga", "quadrupole_coupling_size_MHz": 7.23, "highest_NQR_line_MHz": 3.62}, "Ga2": {"Vzz_1e21_V_per_m2": 3.25, "asymmetry": 0.25, "Vzz_axis": "at right angles to c", "isotope": "69Ga", "quadrupole_coupling_size_MHz": 13.4, "highest_NQR_line_MHz": 6.78}, "Sn": {"Vzz_1e21_V_per_m2": -2.88, "asymmetry": 0.47}}}, "structure": {"cell": {"a": 9.956, "c": 4.057}, "sites": [["Ga", "2a", 0, 0, 0], ["Ga", "8h", 0.3425, 0.3425, 0], ["Sn", "8i", 0.3162, 0, 0]], "relaxed_in": "r²SCAN", "starting_structure": "a calculated one from the Alexandria database"}, "ground_state": {"method": "r²SCAN", "program": "dft", "energy_above_hull_meV_per_atom": 216, "magnetic_order": "none"}, "notes_on_the_results": {"notes": ["At Ga1, a coarser mesh of k-points changes the gradient by 6%.", "By Löwdin's projections, Ga1's p orbital along the axis of Vzz holds 0.60 electrons, and the two across it 0.57 each on average; Ga2's p orbital along the axis of Vzz holds 0.54 electrons, and the two across it 0.61 each on average. These counts move charge from anions to cations, so they compare only between sites with like neighbours, and to about 0.03 electron. In our tests an imbalance of under 0.2 electron followed the gradient poorly.", "At Sn, a coarser mesh of k-points may change the gradient by up to a quarter, or by 0.04 × 10²¹ V/m² where it is small."]}, "run_times": {"this_property": ["r²SCAN single point with electric field gradients (9 atoms, 2,187 k-points): 15 s on 16 vCPUs (Intel Xeon).", "r²SCAN single point with electric field gradients (9 atoms, 1,029 k-points): 61 s on 4 vCPUs (Intel Xeon).", "r²SCAN single point (9 atoms, 648 k-points): 34 s on 4 vCPUs (Intel Xeon).", "Together these used 10 vCPU-minutes."]}}